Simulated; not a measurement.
{"formula": "CsZn2CrBr8", "space_group": "R-3", "property": "orbital make-up of the electronic states", "method": {"name": "r²SCAN+U+rVV10 (U = 1 eV on Cr), with Löwdin's projections of the states", "program": "our DFT code", "known_error": "In our tests on eleven compounds of Cr to Ni, VASP's U, which acts on other orbitals than our DFT code's, gave the d states 1 to 9 points more of the valence edge, in one made the lowest empty state another band's, and moved the d states' centre up by up to 0.4 eV and the anion's p down by up to 0.6 in the five where those were compared, while another choice of orbitals often changes a share by 10 to 60% of itself."}, "notes": ["Our DFT code projects the states on free atoms' orbitals, made orthogonal by Löwdin's method, and our own script averages over energy, so counts and shares are approximate.", "A shell's centre is the mean energy of the middle 80% of its filled states, over all its element's atoms, and its marks are the means around their 10% and 90% points. Its count includes its share of the bonds, so a formally empty shell has one too.", "In our tests against measurement (in arXiv:1505.05245 and arXiv:2007.11150), r²SCAN put the d states of Zn and Cd 1.6 to 3.2 eV too high.", "Energies are from the valence-band top, and states are counted down to −17 eV. A shell may have gaps between its marks, so its centre is a mean and needn't be a level. Weight in a distant band can pull a mark far out, and the centre too.", "The U lowers the filled states of the shell that it acts on and raises the empty ones, so these figures depend on its size.", "The shares of the highest filled and the lowest empty state are means over any states that are degenerate with them. Those within 0.3 eV can differ, since a flatter band nearby can outweigh that state.", "The rest of the states lies in shells that aren't named, such as most elements' outer s, or in no orbital, as between the atoms. Most metals' empty p shells aren't projected on, so their neighbours' counts and shares take in part of that weight.", "The empty d shell of Cs isn't projected on, so the other atoms' shares take in part of that weight.", "These states are calculated without spin–orbit coupling, which would split Br 4p and Cs 5p.", "The remaining notes are on the crystal's structure and ground state.", "In our tests on five chlorides and bromides, the gap in r²SCAN with a U was up to 1.5 eV too narrow.", "r²SCAN+U+rVV10 can choose the wrong magnetic order, or give one to a crystal that really has none."], "caution": "The crystal's structure or ground state is in some doubt; see the notes after the results.", "structure": {"cell": {"a": 6.521, "c": 28.452}, "sites": [["Cs", "3a", 0, 0, 0], ["Zn", "6c", 0, 0, 0.2433], ["Cr", "3b", 0, 0, 0.5], ["Br", "6c", 0, 0, 0.3254], ["Br", "18f", 0.008, 0.3624, 0.2181]], "relaxed_in": "r²SCAN+U+rVV10 (U = 1 eV on Cr)", "starting_structure": "a calculated one from the Alexandria database"}, "values": {"filled_shells": {"Cs 5p": {"electrons_per_atom": 6.0, "centre_eV": -6.71, "lower_mark_eV": -6.8, "upper_mark_eV": -6.6}, "Zn 3d": {"electrons_per_atom": 10.0, "centre_eV": -5.94, "lower_mark_eV": -6.1, "upper_mark_eV": -5.3}, "Cr 3d": {"electrons_per_atom": 4.5, "centre_eV": -2.72, "lower_mark_eV": -4.5, "upper_mark_eV": -1.2}, "Br 4p": {"electrons_per_atom": 5.5, "centre_eV": -1.92, "lower_mark_eV": -4.2, "upper_mark_eV": -0.5}}, "shares_within_0.3_eV_of_the_valence_band_top_percent": {"Br 4p": 97, "Zn 3d": 1, "Cr 3d": 1, "the rest": 2}, "shares_within_0.3_eV_of_the_conduction_band_bottom_percent": {"Cr 3d": 55, "Br 4p": 38, "the rest": 6}, "shares_of_the_highest_filled_state_percent": {"Br 4p": 97, "Zn 3d": 1, "Cr 3d": 1, "the rest": 1}, "shares_of_the_lowest_empty_state_percent": {"Cr 3d": 58, "Br 4p": 35, "the rest": 7}, "other_spins_edge_below_the_valence_band_top_eV": 0.0, "other_spins_edge_above_the_conduction_band_bottom_eV": 1.41, "top_and_bottom_have_opposite_spins": false}, "ground_state": {"method": "r²SCAN+U+rVV10", "program": "our DFT code", "energy_above_hull_meV_per_atom": 49, "magnetic_order": "ferromagnetic", "kind_of_order_is_decided_in_this_method": false}, "notes_on_the_results": {"notes": ["The highest energy at which Cs 5p holds most of the states is −6.58 eV, and the next band begins 0.40 eV above that.", "The remaining notes are on the crystal's structure and ground state.", "The crystal's relaxation moved far from the starting structure.", "The magnetic order is undecided, since the lowest states are too close to rank with confidence."]}, "run_times": {"this_property": ["Our DFT code, r²SCAN+U+rVV10 single point with density of states (12 atoms, 5×5×5 k-mesh, 10×10×10 k-mesh for the density of states, spin-polarised): 2.0 min on 16 vCPUs (Intel Xeon)."]}}